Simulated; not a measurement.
{"material": "amorphous B₂Si₂O₇ on SiGe", "family": "amorphous insulators on silicon, germanium and other cubic channels", "design": {"channel": "SiGe", "host": "B", "guest": "Si", "share": 0.5, "nitrogen": 0}, "what": "one cell of amorphous B₂Si₂O₇", "formula": "B22O77Si22", "method": "Quenched from the melt with the learned potential PET-MAD, which also gave the vibrations, and relaxed with its cell in r²SCAN (our DFT code). The gap with vibrations is from one snapshot, so its difference from the gap at rest is noisy. A gap is at Γ. It passes over one filled level for every 20 anions, and up to as many empty ones that are spread over fewer than ten atoms. The optical permittivity is from r²SCAN in VASP.", "check_against_measurements": {"summary": "This method failed its check, against internal photoemission from one group on 12 channels and photoemission from seven groups on silicon. Between channels, a change in the insulator's conduction edge over the channel's valence edge was 0.68 eV off (root mean square), where 0.5 was allowed and predicting no change gives 0.70. A change of insulator was 0.69 eV off for electrons, against 0.64, and 0.87 for holes, against 0.92. Without silica, both were about twice as far off as predicting no change. Against internal photoemission, the conduction edges of insulators other than silica lay 0.5 eV too low on silicon, on average, and 0.5 eV too high on germanium. Barriers for holes were 0.7 eV too high on average, and Al₂O₃'s and HfO₂'s on silicon 0.9 to 2.3 eV too high. Nine of the alloy channels weren't compared, SiGe among them. The channel's gap, which the barrier for electrons subtracts, is unchecked, as are the density, the permittivity and the bonds.", "properties": {}}, "caveats": ["By our own rule, a cell is partly crystallised if its cations' strongest Bragg peak is over half a perfect crystal's. Glassy ones have 0.15 to 0.4 of it, and some lie between.", "The hybrid's gaps of these glasses can miss those of real films by about 2 eV either way. Silica's is 9.9 eV against a measured 8.9 (Afanas'ev and Stesmans, 2000)."], "quench_ps": 13.8, "partly_crystallised": false, "density_g_cm3": 2.031, "optical_permittivity_zz": 2.113, "gap_ev": {"r2scan": 6.592, "hse06": 7.703, "dielectric_dependent_pbe0": 10.775, "dielectric_dependent_pbe0_with_vibrations": 10.325}, "cations": {"B": {"anions_around": 3.0, "median_bond_angstrom": 1.366}, "Si": {"anions_around": 4.0, "median_bond_angstrom": 1.619}}, "largest_force_left_ev_angstrom": 0.035, "structure_from_learned_potential": {"lattice_angstrom": [[11.915, 0.0, 0.0], [0.0, 11.915, 0.0], [0.0, 0.0, 11.915]], "sites_fractional": [["O", 0.7706, 0.5882, 0.4254], ["B", 0.0197, 0.056, 0.1403], ["Si", 0.211, 0.5271, 0.4202], ["B", 0.6499, 0.837, 0.3992], ["Si", 0.199, 0.7417, 0.7769], ["O", 0.5555, 0.4388, 0.9575], ["O", 0.0629, 0.193, 0.336], ["O", 0.7159, 0.0984, 0.1623], ["O", 0.336, 0.5317, 0.4742], ["Si", 0.1782, 0.68, 0.2277], ["O", 0.1137, 0.7836, 0.8735], ["Si", 0.9329, 0.1914, 0.3763], ["O", 0.3375, 0.4485, 0.926], ["O", 0.9098, 0.0781, 0.1164], ["Si", 0.0876, 0.8953, 0.944], ["B", 0.8061, 0.5322, 0.1373], ["O", 0.7543, 0.3327, 0.0016], ["B", 0.1719, 0.1628, 0.3547], ["O", 0.9442, 0.0848, 0.7179], ["Si", 0.4309, 0.6288, 0.4709], ["O", 0.8846, 0.7781, 0.4592], ["O", 0.9883, 0.2972, 0.6463], ["O", 0.47, 0.1022, 0.7513], ["O", 0.0729, 0.6231, 0.1629], ["O", 0.2978, 0.6446, 0.1732], ["O", 0.7012, 0.4296, 0.5642], ["Si", 0.7256, 0.909, 0.5908], ["O", 0.6567, 0.8152, 0.5142], ["Si", 0.4801, 0.1634, 0.874], ["O", 0.5544, 0.5792, 0.494], ["O", 0.9163, 0.6837, 0.2751], ["O", 0.4001, 0.7185, 0.5663], ["Si", 0.4415, 0.055, 0.0906], ["O", 0.9773, 0.6996, 0.6132], ["O", 0.2176, 0.4263, 0.3261], ["O", 0.214, 0.8462, 0.69], ["O", 0.202, 0.9677, 0.9728], ["O", 0.5949, 0.3488, 0.1564], ["B", 0.6881, 0.4553, 0.6749], ["Si", 0.8193, 0.7019, 0.3689], ["O", 0.3169, 0.3481, 0.1252], ["O", 0.5164, 0.1278, 0.1772], ["Si", 0.4273, 0.6502, 0.2194], ["B", 0.3035, 0.9082, 0.6526], ["Si", 0.4559, 0.5091, 0.8996], ["O", 0.1547, 0.6319, 0.7112], ["B", 0.9001, 0.773, 0.5723], ["B", 0.6484, 0.2696, 0.7648], ["Si", 0.9976, 0.1648, 0.62], ["O", 0.0395, 0.8551, 0.0655], ["O", 0.8569, 0.1043, 0.3056], ["O", 0.3083, 0.0908, 0.09], ["O", 0.4545, 0.6329, 0.9549], ["B", 0.0032, 0.0697, 0.8157], ["O", 0.6561, 0.1926, 0.6804], ["O", 0.5341, 0.7165, 0.7153], ["Si", 0.3003, 0.3351, 0.261], ["B", 0.4508, 0.7695, 0.6561], ["O", 0.1713, 0.3057, 0.9769], ["O", 0.1171, 0.5263, 0.5192], ["O", 0.5915, 0.9296, 0.3643], ["O", 0.4271, 0.3457, 0.3107], ["B", 0.8267, 0.0943, 0.1958], ["B", 0.4476, 0.8272, 0.0869], ["O", 0.6278, 0.4287, 0.3564], ["B", 0.621, 0.1222, 0.2246], ["B", 0.5603, 0.6044, 0.7265], ["O", 0.9772, 0.4927, 0.6762], ["O", 0.7405, 0.0117, 0.4991], ["O", 0.8381, 0.8458, 0.638], ["O", 0.4117, 0.8748, 0.6806], ["O", 0.495, 0.066, 0.9666], ["O", 0.8832, 0.3182, 0.3533], ["Si", 0.057, 0.5899, 0.626], ["O", 0.1275, 0.124, 0.6087], ["Si", 0.6503, 0.4089, 0.0471], ["B", 0.3871, 0.7197, 0.9251], ["O", 0.5904, 0.2428, 0.861], ["O", 0.875, 0.2934, 0.1577], ["O", 0.4532, 0.9289, 0.1356], ["O", 0.9288, 0.1512, 0.5048], ["O", 0.8884, 0.6004, 0.0988], ["B", 0.2036, 0.0676, 0.5432], ["O", 0.9993, 0.9705, 0.8726], ["B", 0.8568, 0.3039, 0.0436], ["B", 0.208, 0.0542, 0.0487], ["O", 0.6929, 0.3752, 0.7562], ["B", 0.0822, 0.8792, 0.1714], ["O", 0.2849, 0.0008, 0.5894], ["B", 0.8601, 0.3611, 0.2495], ["O", 0.0706, 0.1556, 0.8526], ["O", 0.4821, 0.5276, 0.7669], ["O", 0.1591, 0.8142, 0.2237], ["O", 0.8276, 0.4693, 0.2333], ["Si", 0.5752, 0.0814, 0.6652], ["O", 0.4877, 0.5302, 0.2117], ["O", 0.5369, 0.0792, 0.5337], ["Si", 0.0602, 0.2794, 0.9067], ["O", 0.9439, 0.2845, 0.9746], ["O", 0.7107, 0.7738, 0.3243], ["O", 0.3934, 0.8164, 0.9859], ["O", 0.6491, 0.9667, 0.689], ["Si", 0.3025, 0.333, 0.9895], ["O", 0.0494, 0.9766, 0.2209], ["O", 0.206, 0.0835, 0.4303], ["O", 0.1067, 0.1031, 0.082], ["B", 0.0064, 0.388, 0.7124], ["O", 0.3762, 0.2387, 0.9214], ["O", 0.6291, 0.1416, 0.3388], ["B", 0.961, 0.6366, 0.1802], ["O", 0.4286, 0.6904, 0.3497], ["O", 0.316, 0.7081, 0.8362], ["O", 0.7071, 0.5277, 0.083], ["Si", 0.6234, 0.0452, 0.4332], ["O", 0.2532, 0.2128, 0.2921], ["Si", 0.5339, 0.4119, 0.2609], ["Si", 0.6656, 0.5085, 0.4589], ["O", 0.1807, 0.6432, 0.3571], ["O", 0.0548, 0.3788, 0.8147], ["O", 0.4931, 0.7403, 0.1453], ["O", 0.6657, 0.5666, 0.7024]]}, "structure_after_r2scan": {"lattice_angstrom": [[11.35, 0.755, 0.133], [0.755, 12.682, 0.124], [0.133, 0.124, 11.909]], "sites_fractional": [["O", 0.769, 0.5776, 0.4198], ["B", 0.0232, 0.0688, 0.1369], ["Si", 0.1998, 0.5305, 0.4253], ["B", 0.6167, 0.8456, 0.4228], ["Si", 0.1861, 0.7472, 0.7776], ["O", 0.5587, 0.422, 0.9516], ["O", 0.0746, 0.1771, 0.33], ["O", 0.7124, 0.1101, 0.1641], ["O", 0.3308, 0.5398, 0.4712], ["Si", 0.1482, 0.6826, 0.2282], ["O", 0.0878, 0.7945, 0.8701], ["Si", 0.9387, 0.2132, 0.3694], ["O", 0.3303, 0.4365, 0.9311], ["O", 0.9124, 0.119, 0.119], ["Si", 0.0718, 0.9025, 0.9406], ["B", 0.7959, 0.5404, 0.1191], ["O", 0.7738, 0.3248, 0.0116], ["B", 0.1921, 0.1628, 0.3554], ["O", 0.9574, 0.1212, 0.7165], ["Si", 0.4202, 0.6287, 0.4735], ["O", 0.8647, 0.7529, 0.4686], ["O", 0.986, 0.3211, 0.6463], ["O", 0.4651, 0.1357, 0.763], ["O", 0.0517, 0.6336, 0.1525], ["O", 0.2816, 0.6584, 0.1766], ["O", 0.7207, 0.4205, 0.5603], ["Si", 0.7116, 0.9196, 0.5953], ["O", 0.6325, 0.8351, 0.5382], ["Si", 0.5129, 0.1644, 0.8864], ["O", 0.552, 0.5721, 0.497], ["O", 0.8832, 0.6901, 0.269], ["O", 0.3867, 0.7108, 0.5732], ["Si", 0.4683, 0.0237, 0.0706], ["O", 0.9504, 0.6836, 0.6357], ["O", 0.2116, 0.4288, 0.3421], ["O", 0.1991, 0.8444, 0.6882], ["O", 0.1996, 0.9418, 0.971], ["O", 0.6034, 0.3575, 0.1592], ["B", 0.7004, 0.4343, 0.6726], ["Si", 0.7952, 0.6944, 0.3774], ["O", 0.3109, 0.357, 0.1385], ["O", 0.5066, 0.0934, 0.1727], ["Si", 0.4153, 0.6518, 0.2253], ["B", 0.2921, 0.8982, 0.6556], ["Si", 0.4453, 0.4968, 0.9036], ["O", 0.1547, 0.6422, 0.716], ["B", 0.8827, 0.7614, 0.5804], ["B", 0.666, 0.257, 0.7549], ["Si", 0.0022, 0.1963, 0.6148], ["O", 0.0132, 0.8745, 0.062], ["O", 0.8458, 0.1485, 0.3068], ["O", 0.3257, 0.0501, 0.0594], ["O", 0.4338, 0.6095, 0.9671], ["B", 0.0205, 0.0856, 0.8102], ["O", 0.6481, 0.2012, 0.6609], ["O", 0.5296, 0.6915, 0.7187], ["Si", 0.3038, 0.3404, 0.2745], ["B", 0.4438, 0.7521, 0.6598], ["O", 0.1964, 0.2795, 0.9825], ["O", 0.112, 0.5306, 0.5338], ["O", 0.5568, 0.9385, 0.3817], ["O", 0.4366, 0.3489, 0.3176], ["B", 0.8223, 0.1252, 0.1992], ["B", 0.4716, 0.8062, 0.075], ["O", 0.638, 0.4256, 0.3587], ["B", 0.6072, 0.1123, 0.2233], ["B", 0.5556, 0.5834, 0.7313], ["O", 0.0025, 0.4928, 0.7141], ["O", 0.7239, 0.0059, 0.4919], ["O", 0.8328, 0.8506, 0.6361], ["O", 0.4062, 0.8561, 0.6829], ["O", 0.5371, 0.0548, 0.957], ["O", 0.9054, 0.338, 0.3325], ["Si", 0.0563, 0.5881, 0.6479], ["O", 0.1401, 0.1535, 0.5896], ["Si", 0.6583, 0.4051, 0.0446], ["B", 0.3843, 0.7069, 0.9294], ["O", 0.6321, 0.2193, 0.8586], ["O", 0.9385, 0.3275, 0.1338], ["O", 0.5065, 0.9006, 0.1012], ["O", 0.9253, 0.1916, 0.5028], ["O", 0.8586, 0.6207, 0.0902], ["B", 0.2154, 0.074, 0.5394], ["O", 0.9967, 0.9949, 0.8655], ["B", 0.8925, 0.3122, 0.0303], ["B", 0.2164, 0.0274, 0.0343], ["O", 0.7098, 0.3523, 0.7489], ["B", 0.0529, 0.8876, 0.1696], ["O", 0.2724, 0.9922, 0.5998], ["B", 0.8908, 0.3807, 0.2268], ["O", 0.1089, 0.1409, 0.847], ["O", 0.4704, 0.5217, 0.7714], ["O", 0.1091, 0.8086, 0.2334], ["O", 0.8302, 0.4791, 0.2132], ["Si", 0.5645, 0.1046, 0.6644], ["O", 0.477, 0.5309, 0.2257], ["O", 0.5111, 0.0972, 0.5396], ["Si", 0.0989, 0.2612, 0.8932], ["O", 0.9653, 0.2868, 0.9412], ["O", 0.6699, 0.7687, 0.3531], ["O", 0.4148, 0.7964, 0.9763], ["O", 0.6426, 0.9902, 0.6943], ["Si", 0.316, 0.3294, 0.0057], ["O", 0.0389, 0.9859, 0.2141], ["O", 0.2385, 0.0827, 0.427], ["O", 0.1182, 0.0925, 0.0749], ["B", 0.0353, 0.3859, 0.7165], ["O", 0.4235, 0.2422, 0.9638], ["O", 0.6016, 0.1327, 0.3361], ["B", 0.932, 0.6486, 0.1715], ["O", 0.4109, 0.6926, 0.3542], ["O", 0.3073, 0.7132, 0.8431], ["O", 0.7011, 0.5217, 0.06], ["Si", 0.5947, 0.0473, 0.4354], ["O", 0.2675, 0.2254, 0.3058], ["Si", 0.5383, 0.4154, 0.2676], ["Si", 0.6728, 0.4996, 0.4579], ["O", 0.148, 0.6349, 0.3543], ["O", 0.1172, 0.3448, 0.7923], ["O", 0.4919, 0.7253, 0.1514], ["O", 0.6675, 0.5371, 0.7082]]}, "run_times": ["r²SCAN and HSE06 on the channel's crystal in our DFT code (8 atoms): 40 s on 16 vCPUs (AMD EPYC).", "melt, quench and vibrations of the glass with PET-MAD, 6 runs (121 atoms): 1,122 to 1,188 s each on 4 vCPUs (Intel Xeon).", "r²SCAN relaxation of the glass in our DFT code, 6 runs (121 atoms): 136 to 361 s each on 16 vCPUs (AMD EPYC, Intel Xeon).", "levels of the glass in our DFT code, once with HSE06 and twice with dielectric-dependent PBE0, 6 runs (121 atoms): 180 to 384 s each on 16 vCPUs (AMD EPYC, Intel Xeon).", "melt and quench of the insulator on the channel with PET-MAD, 10 runs (247 atoms): 1,205 to 1,570 s each on 16 vCPUs (AMD EPYC, Intel Xeon).", "r²SCAN relaxation of the stack in our DFT code, 10 runs (247 atoms): 220 to 600 s each on 16 vCPUs (AMD EPYC, Intel Xeon)."]}